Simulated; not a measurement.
{"formula": "LaGdCu2O2Te2", "space_group": "P4mm", "property": "electric field gradients and quadrupole couplings", "method": {"name": "r²SCAN", "program": "dft", "known_error": "In our tests on 74 crystals, none a known magnet or with a U, 83 quadrupole couplings lay typically 10% from the measured ones, but small ones can be far off, and in four salts with nearly degenerate d orbitals Fe's Mössbauer splittings were mostly 1.6 to 3 times too large."}, "notes": ["The gradients are for atoms at rest. Vzz is the tensor's principal value of largest size. A coupling is the size of eQVzz/h, for the isotope's tabulated quadrupole moment Q (Stone, IAEA, INDC(NDS)-0833, 2021). A site's number counts its element's sites in the structure's order.", "Spin–orbit coupling is left out, which can move the gradients at and beside Gd and Te. In our tests it moved some heavy elements' by next to nothing, and Bi's in Bi₂Se₃ by over half.", "The gradient at Gd is less sure than the known error says: in our tests on three metals, Gd's was 0.4 to 1.6 times the measured one.", "The gradients are those of the magnetic state, whose order, uneven filling of the orbitals or slight distortion can give a site a gradient or an asymmetry that the structure's symmetry forbids. Where it makes a site's atoms differ, the largest is given. An NQR line leaves out the hyperfine field of that order, which would split it.", "The remaining notes are on the crystal's structure and ground state.", "The gap in r²SCAN is typically 20 to 30% too narrow, by our tests.", "With spin–orbit coupling a gap in r²SCAN is usually too narrow, so it needn't be nearer the real one than the gap without.", "r²SCAN can choose the wrong magnetic order, or give one to a crystal that really has none."], "caution": "Some of these results are doubtful; see the notes after them.", "values": {"sites": {"La": {"Vzz_1e21_V_per_m2": 8.05, "asymmetry": 0.0, "isotope": "139La", "quadrupole_coupling_size_MHz": 40.1, "highest_NQR_line_MHz": 8.59}, "Gd": {"Vzz_1e21_V_per_m2": 19.2, "asymmetry": 0.0, "isotope": "155Gd", "quadrupole_coupling_size_MHz": 588, "highest_NQR_line_MHz": 294}, "Cu": {"Vzz_1e21_V_per_m2": 0.6, "asymmetry": 0.98, "isotope": "63Cu", "quadrupole_coupling_size_MHz": 3.2, "highest_NQR_line_MHz": 1.84}, "O": {"Vzz_1e21_V_per_m2": -1.03, "asymmetry": 0.51, "isotope": "17O", "quadrupole_coupling_size_MHz": 0.635, "highest_NQR_line_MHz": 0.182}, "Te1": {"Vzz_1e21_V_per_m2": 4.64, "asymmetry": 0.0}, "Te2": {"Vzz_1e21_V_per_m2": 7.37, "asymmetry": 0.0}}}, "structure": {"cell": {"a": 4.099, "c": 9.388}, "sites": [["La", "1a", 0, 0, 0], ["Gd", "1b", 0.5, 0.5, 0.2443], ["Cu", "2c", 0.5, 0, 0.6214], ["O", "2c", 0.5, 0, 0.1308], ["Te", "1a", 0, 0, 0.4431], ["Te", "1b", 0.5, 0.5, 0.7991]], "relaxed_in": "r²SCAN", "starting_structure": "a calculated one from the Open Quantum Materials Database"}, "ground_state": {"method": "r²SCAN", "program": "dft", "energy_above_hull_meV_per_atom": 29, "magnetic_order": "antiferromagnetic"}, "notes_on_the_results": {"notes": ["By Löwdin's projections, Cu's d orbitals hold 9.86 electrons, and dxy + dx²−y² − (dxz + dyz)/2 − dz² is 0.00, with z along the axis of Vzz. These counts move charge from anions to cations, so they compare only between sites with like neighbours, and to about 0.03 electron. A positive imbalance makes Vzz more positive, but uneven p orbitals, which aren't counted, often outweigh it.", "Where the asymmetry is near 1, Vzz's sign and axis say little."]}, "run_times": {"this_property": ["r²SCAN single point with electric field gradients (16 atoms, 128 k-points, spin-polarised): 4.6 min on 4 vCPUs (Intel Xeon).", "r²SCAN single point (16 atoms, 128 k-points, spin-polarised): 4.9 min on 4 vCPUs (Intel Xeon).", "Together these used 38 vCPU-minutes."]}}